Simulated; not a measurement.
{"formula": "BiMnF5", "space_group": "C2/c", "property": "magnetic ground state among collinear orders", "method": {"name": "r²SCAN+U (U = 1.7 eV on Mn)", "program": "dft", "known_error": "On oxides and halides with a U in our tests, it told rightly whether a magnet has a net moment or is an antiferromagnet in 158 of 184, missed measured ordered moments by 0.3 μB on average, and gave an order to 10 of 11 that really have none. Its competing phases and elements may have used any of our builds. Put on one zero, their energies agreed within 0.13 meV per atom in nine of ten, but about one magnetic run in fifty ended in another state."}, "notes": ["The moments are spins alone, and a site's is that within a sphere whose radius is about 0.4 of its atom's shortest bond.", "The values with spin–orbit coupling rest on a further run, with no atom moved and the spins started along c. All the others leave it out.", "In our tests on five chlorides and bromides, the gap in r²SCAN with a U was up to 1.5 eV too narrow. We have tested no fluoride, whose gap may be several eV too narrow.", "With spin–orbit coupling a gap in r²SCAN+U is usually too narrow, so it needn't be nearer the real one than the gap without."], "caution": "Some of these results are doubtful; see the notes after them.", "values": {"magnetic_order": "antiferromagnetic", "kind_of_order_is_decided_in_this_method": true, "net_moment_μB_per_formula_unit": 0.0, "site_moments_μB": {"Mn": [4.27, -4.27]}, "with_spin_orbit": {"sizes_of_spin_moments_μB": {"Mn": 4.27}}, "without_it_on_the_same_k_points": {"sizes_of_spin_moments_μB": {"Mn": 4.27}}, "list_of_orders": [{"order": "spins opposed in all of the Mn–Mn pairs at 3.82 Å and half at 4.92 Å", "energy_meV_per_magnetic_atom": -4.5}, {"order": "the ground state's order (spins opposed in all of the Mn–Mn pairs at 3.82 Å and none at 4.92 Å)", "energy_meV_per_magnetic_atom": -4.5}, {"order": "spins opposed in all of the Mn–Mn pairs at 3.82 Å and all at 4.92 Å", "energy_meV_per_magnetic_atom": -4.4}, {"order": "spins opposed in half of the Mn–Mn pairs at 3.82 Å and half at 4.92 Å", "energy_meV_per_magnetic_atom": -2.3}, {"order": "parallel spins", "energy_meV_per_magnetic_atom": 0}]}, "structure": {"cell": {"a": 6.92, "b": 6.984, "c": 7.633, "beta": 95.46}, "sites": [["Bi", "4e", 0, 0.4838, 0.25], ["Mn", "4a", 0, 0, 0], ["F", "4e", 0, 0.8678, 0.25], ["F", "8f", 0.1353, 0.2293, 0.1472], ["F", "8f", 0.1931, 0.4282, 0.505]], "relaxed_in": "r²SCAN+U (U = 1.7 eV on Mn)", "starting_structure": "a calculated one from the Alexandria database"}, "ground_state": {"method": "r²SCAN+U", "program": "dft", "energy_above_hull_meV_per_atom": 60}, "notes_on_the_results": {"notes": ["By their coarse meshes of k-points, the list's energies can be several meV off.", "In a separate calculation of its elastic constants at 0 K, a strain lowered the structure's energy, so it came out mechanically unstable. These values are for it undistorted.", "Spins are opposed in all of the Mn–Mn pairs at 3.82 Å and in none at 4.92 Å. The spins form alternating (001) layers, 3.8 Å apart.", "This is the lowest state found from nine collinear starts. The list's distances and energies, per Mn, are from rougher runs with fewer k-points, on the structure relaxed from parallel spins. With the full k-points, and relaxed only where that promised a gain, this state lies 4.5 meV per Mn below parallel spins. Relaxing this order promised next to no gain, so its structure is the one to which the parallel start relaxed. The order that is lowest in the list has no final run to set against this one, so the pattern of the opposed spins is in doubt. The list leaves out further states, from −2.3 up."]}}